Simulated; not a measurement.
{"material": "amorphous SiO₂/largely crystalline HfO₂ with an oxide layer of 50% Al and 50% Ba", "family": "dipole layers between amorphous silica and largely crystalline hafnia", "design": {"dopant": "Ba", "codopant": "Al", "share": 50}, "added_cations_1e14_per_cm2": {"Al": 3.63, "Ba": 3.63}, "method": "Learned potentials made this structure. NEP89 quenched the two films, and PET-MAD relaxed them, and then, with every mass set to 25 u, melted the middle of the stack at 5000 K, held it at 3200 K for 4.5 ps, cooled it to 1400 K in 9 ps and then to 100 K, and relaxed it. r²SCAN at 500 eV (PAW, Γ point, dipole correction) then relaxed it for up to 12 steps, towards 0.12 eV/Å. Atoms tagged 0 stayed where the potentials put them, and those tagged 2 moved as one body. The undoped stacks' and crystalline oxides' values were calculated beforehand in the DFT code, with the same PAW files. A threshold shift is the vacuum step of a blank, which is the same stack with a layer of HfO₂, less this stack's.", "check_against_measurements": "This method missed its check: for six elements, differences between mean shifts were 0.32 V off, where 0.25 was allowed and predicting no change gives 0.44. That supports a large change's direction, and not its size. The other quantities are unchecked. Measured with Al alone, in other stacks: +40 mV for each 10¹⁴/cm² (Suarez-Segovia et al., IEEE Electron Device Letters), and +0.12 V for 0.56 nm of its oxide (Zheng et al., IEEE Transactions on Electron Devices, 2022). No measured shift was compared for Ba.", "limits": "There is no silicon channel, gate metal or fixed charge, and the layer was put at the interface by hand. The potentials have no explicit long-range electrostatics. PET-MAD's energies favour large dipoles more than r²SCAN's do, so it probably exaggerates differences between layers. The slab's free faces can set its gap. The melt's height is fixed by an assumed volume for each oxide, which the added thickness mostly repeats.", "note": "This is one small glass. Its step scatters from glass to glass by 0.6 to 1.2 V, depending on the layer, so only the mean of many is a prediction. A state's shares are as the DFT code divides it among the atoms, and another division would give other shares.", "zero_of_the_shifts": "The blank only adds HfO₂ to HfO₂, which should shift nothing, yet its vacuum step lies 0.26 ± 0.05 V from that of the stack with no layer, for an unknown cause. So the zero of these shifts is unsure by about that much, and those from the blank were mostly more negative than the measured ones.", "threshold_shift_of_all_cells_V": {"mean": -0.695, "standard_error": 0.081, "cells": 128, "mean_from_the_stack_with_no_layer": -0.43}, "r2SCAN": {"vacuum_step_hafnia_less_silica_eV": -0.655, "slab_gap_eV": 4.309, "highest_filled_state_shares": {"O": 0.96, "Si": 0.0, "Hf": 0.04, "Ba": 0.0, "Al": 0.0}, "lowest_empty_state_shares": {"O": 0.63, "Si": 0.24, "Hf": 0.01, "Ba": 0.08, "Al": 0.03}, "threshold_shift_V": -1.731, "largest_force_left_eV_per_angstrom": 0.648, "dopants": {"Al": {"effective_coordination_number": 3.94, "oxygen_bond_angstrom": 1.807, "share_of_its_oxygens_on_Si": 0.53, "share_of_its_oxygens_on_Hf": 0.53}, "Ba": {"effective_coordination_number": 6.32, "oxygen_bond_angstrom": 2.789, "share_of_its_oxygens_on_Si": 0.73, "share_of_its_oxygens_on_Hf": 0.41}}, "Si_O_Si_bridges": 40, "oxygens_on_one_Si": 16, "O_O_bonds": 0}, "structure_from_the_learned_potentials": {"cell_angstrom": [10.5, 10.5, 29.0], "elements": "O Si Si Si O O O Si O O O Si Si O Si O Si Si Si O Si O O Si O O O Si Si O O O O O Si O O Si O O Si O O O O Si O O Si O O O O Si O Si O O O Si Si O O Si O O O O O O O O Hf O O Hf O O O O Hf O O Hf Hf O Hf O O O Hf O Hf O O O O O Hf O Hf O O O Hf O O Hf O O Hf Hf O O Hf O O O O Hf Hf O O O O Hf O Hf O O Hf O O O Hf O O O Hf O Hf O O Hf O O O O O O Ba Ba O Al Al Ba O Al O Al O Ba", "tags": "111000111110010001101110010110011100010110000011001010110000011100100001212122111212211222111112212121112212111121222211221111222212112222221121111111111111111111", "positions_angstrom": [[4.072, 2.77, 12.132], [4.06, 4.338, 11.48], [6.275, 7.585, 9.134], [1.159, 3.825, 5.918], [6.919, 7.622, 5.934], [6.469, 1.469, 6.155], [10.129, 3.959, 9.857], [9.339, 2.58, 10.442], [5.622, 4.862, 16.383], [5.82, 2.144, 16.305], [6.306, 1.701, 12.623], [8.874, 3.632, 6.243], [10.361, 4.846, 8.419], [4.465, 10.474, 17.908], [3.841, 4.795, 5.722], [1.033, 4.197, 7.505], [7.846, 0.888, 6.832], [7.096, 1.295, 9.687], [4.738, 10.311, 9.717], [4.77, 3.497, 5.323], [5.881, 6.925, 12.121], [10.068, 1.229, 9.945], [7.965, 10.402, 13.509], [8.081, 8.376, 6.817], [1.217, 0.791, 8.155], [7.106, 7.462, 13.051], [1.856, 8.238, 7.335], [10.47, 5.634, 15.244], [0.573, 10.5, 9.435], [8.982, 2.022, 6.537], [10.392, 9.069, 8.787], [5.239, 5.349, 12.134], [5.528, 8.912, 9.703], [4.606, 7.929, 12.523], [2.26, 1.358, 7.052], [3.602, 4.779, 7.321], [3.718, 9.927, 8.545], [4.8, 3.415, 16.345], [2.317, 4.683, 5.129], [7.792, 2.742, 9.908], [4.733, 1.284, 12.407], [7.567, 8.204, 8.377], [1.594, 2.268, 5.903], [10.159, 4.002, 5.292], [4.715, 6.122, 5.4], [6.066, 3.047, 6.206], [2.645, 4.936, 11.903], [5.524, 1.194, 9.368], [0.318, 7.854, 7.811], [0.245, 6.421, 8.585], [1.491, 9.966, 10.595], [8.157, 9.908, 6.276], [2.199, 8.722, 13.478], [4.162, 3.597, 8.263], [8.978, 2.154, 12.079], [0.868, 8.31, 14.348], [7.372, 3.883, 5.682], [3.384, 2.216, 7.864], [7.768, 0.681, 8.418], [3.17, 9.232, 7.169], [5.41, 7.195, 6.41], [4.173, 4.068, 9.832], [6.442, 6.824, 10.543], [7.762, 0.978, 12.356], [5.585, 6.609, 7.925], [2.811, 0.039, 6.276], [4.308, 0.194, 11.225], [9.612, 7.793, 6.69], [8.996, 4.578, 7.566], [4.389, 8.449, 6.478], [5.712, 3.369, 7.778], [1.39, 10.385, 18.127], [4.252, 10.461, 23.442], [9.886, 6.901, 18.213], [5.724, 10.462, 22.057], [3.253, 10.435, 19.675], [2.959, 8.718, 23.814], [8.244, 6.96, 21.863], [7.019, 10.444, 18.061], [7.4, 6.971, 18.004], [0.598, 1.923, 18.391], [8.248, 3.461, 21.864], [9.635, 8.788, 19.962], [4.252, 3.461, 23.445], [6.836, 5.214, 22.348], [4.824, 7.238, 17.872], [0.625, 5.203, 18.548], [5.719, 6.962, 22.055], [0.153, 1.711, 23.865], [0.152, 8.712, 23.867], [5.783, 1.608, 18.396], [9.618, 5.181, 20.021], [8.467, 3.443, 19.718], [7.062, 1.637, 20.158], [2.005, 7.002, 18.339], [2.999, 10.462, 21.856], [5.4, 8.71, 23.87], [9.602, 9.216, 17.276], [9.504, 3.461, 23.445], [1.26, 8.942, 15.799], [1.586, 5.216, 22.343], [1.838, 1.709, 20.12], [9.82, 3.563, 18.122], [1.861, 3.501, 18.274], [1.589, 1.713, 22.342], [0.468, 6.964, 22.052], [4.574, 8.753, 15.384], [6.839, 1.711, 22.35], [4.37, 1.672, 19.899], [9.513, 1.484, 19.538], [5.641, 8.938, 17.035], [8.471, 6.962, 19.818], [5.724, 3.462, 22.058], [7.098, 5.317, 20.141], [1.588, 8.714, 22.34], [0.473, 10.463, 22.051], [0.151, 5.213, 23.868], [5.397, 5.213, 23.871], [1.904, 5.166, 20.215], [3.243, 3.478, 19.732], [9.502, 6.962, 23.444], [8.25, 10.455, 21.864], [4.343, 8.822, 19.997], [7.071, 3.508, 18.296], [4.107, 0.455, 13.644], [8.189, 10.317, 19.741], [2.997, 3.464, 21.861], [9.507, 10.459, 23.444], [8.21, 5.214, 23.818], [8.213, 1.714, 23.819], [0.614, 8.5, 18.663], [2.957, 5.218, 23.814], [1.86, 8.771, 20.23], [4.434, 5.29, 19.648], [6.838, 8.712, 22.348], [2.992, 6.971, 21.858], [0.472, 3.464, 22.052], [2.96, 1.714, 23.813], [4.249, 6.963, 23.443], [5.401, 1.711, 23.87], [3.441, 7.104, 19.769], [7.154, 8.633, 20.258], [8.21, 8.711, 23.821], [5.99, 5.432, 18.32], [4.44, 3.304, 17.989], [9.127, 6.421, 15.669], [7.507, 0.293, 10.901], [10.188, 4.261, 14.48], [3.556, 3.587, 15.381], [0.954, 6.656, 14.34], [1.78, 2.964, 13.661], [8.371, 2.95, 15.784], [7.406, 8.555, 15.778], [8.639, 7.662, 16.805], [0.357, 10.216, 16.538], [3.311, 6.318, 15.762], [9.853, 8.665, 13.961], [8.031, 8.672, 14.027], [0.927, 5.351, 16.527], [3.955, 9.172, 13.753], [0.083, 1.407, 16.428], [2.167, 7.603, 11.135]]}, "structure_after_r2SCAN": {"cell_angstrom": [10.5, 10.5, 29.0], "elements": "O Si Si Si O O O Si O O O Si Si O Si O Si Si Si O Si O O Si O O O Si Si O O O O O Si O O Si O O Si O O O O Si O O Si O O O O Si O Si O O O Si Si O O Si O O O O O O O O Hf O O Hf O O O O Hf O O Hf Hf O Hf O O O Hf O Hf O O O O O Hf O Hf O O O Hf O O Hf O O Hf Hf O O Hf O O O O Hf Hf O O O O Hf O Hf O O Hf O O O Hf O O O Hf O Hf O O Hf O O O O O O Ba Ba O Al Al Ba O Al O Al O Ba", "tags": "111000111110010001101110010110011100010110000011001010110000011100100001212122111212211222111112212121112212111121222211221111222212112222221121111111111111111111", "positions_angstrom": [[4.115, 2.674, 11.993], [4.127, 4.272, 11.478], [6.286, 7.553, 9.104], [1.159, 3.825, 5.918], [6.919, 7.622, 5.934], [6.469, 1.469, 6.155], [10.138, 3.944, 9.844], [9.353, 2.567, 10.446], [6.076, 4.417, 15.616], [6.086, 1.744, 15.656], [6.341, 1.641, 12.574], [8.874, 3.632, 6.243], [10.361, 4.846, 8.419], [4.57, 10.356, 17.175], [3.841, 4.795, 5.722], [1.033, 4.197, 7.505], [7.846, 0.888, 6.832], [7.084, 1.295, 9.672], [4.761, 10.269, 9.704], [4.77, 3.497, 5.323], [5.947, 6.821, 12.011], [10.094, 1.219, 9.958], [8.001, 10.289, 13.383], [8.081, 8.376, 6.817], [1.217, 0.791, 8.155], [7.227, 7.409, 12.807], [1.856, 8.238, 7.335], [10.623, 5.421, 14.425], [0.593, 10.486, 9.438], [8.982, 2.022, 6.537], [10.392, 9.069, 8.787], [5.354, 5.232, 12.14], [5.523, 8.853, 9.684], [4.65, 7.798, 12.397], [2.26, 1.358, 7.052], [3.602, 4.779, 7.321], [3.718, 9.927, 8.545], [5.14, 3.057, 15.664], [2.317, 4.683, 5.129], [7.801, 2.728, 9.917], [4.771, 1.221, 12.374], [7.567, 8.204, 8.377], [1.594, 2.268, 5.903], [10.159, 4.002, 5.292], [4.715, 6.122, 5.4], [6.066, 3.047, 6.206], [2.776, 4.931, 11.97], [5.512, 1.177, 9.366], [0.318, 7.854, 7.811], [0.245, 6.421, 8.585], [1.539, 9.923, 10.561], [8.157, 9.908, 6.276], [2.263, 8.767, 13.308], [4.162, 3.597, 8.263], [8.963, 2.078, 12.06], [0.99, 8.133, 14.08], [7.372, 3.883, 5.682], [3.384, 2.216, 7.864], [7.768, 0.681, 8.418], [3.17, 9.232, 7.169], [5.41, 7.195, 6.41], [4.171, 4.085, 9.817], [6.429, 6.687, 10.433], [7.773, 0.894, 12.278], [5.585, 6.609, 7.925], [2.811, 0.039, 6.276], [4.364, 0.088, 11.226], [9.612, 7.793, 6.69], [8.996, 4.578, 7.566], [4.389, 8.449, 6.478], [5.712, 3.369, 7.778], [1.551, 10.062, 17.452], [4.602, 10.039, 22.677], [10.175, 6.553, 17.409], [6.074, 10.04, 21.292], [3.452, 10.147, 18.867], [3.309, 8.297, 23.049], [8.594, 6.539, 21.097], [7.105, 10.03, 17.501], [7.679, 6.394, 17.387], [0.873, 1.546, 17.596], [8.598, 3.04, 21.098], [10.029, 8.29, 19.319], [4.602, 3.04, 22.679], [7.186, 4.793, 21.583], [5.034, 6.567, 17.18], [0.93, 4.813, 17.709], [6.069, 6.541, 21.289], [0.503, 1.289, 23.1], [0.502, 8.291, 23.102], [6.085, 1.266, 17.747], [9.985, 4.775, 19.224], [8.802, 3.013, 18.976], [7.421, 1.248, 19.434], [2.275, 6.552, 17.573], [3.349, 10.041, 21.091], [5.75, 8.289, 23.105], [9.56, 8.99, 16.934], [9.854, 3.04, 22.68], [1.294, 8.368, 15.65], [1.936, 4.794, 21.578], [2.133, 1.349, 19.344], [10.104, 3.194, 17.31], [2.166, 3.115, 17.45], [1.939, 1.292, 21.576], [0.818, 6.543, 21.287], [4.604, 8.473, 15.112], [7.189, 1.29, 21.585], [4.66, 1.341, 19.22], [9.824, 1.1, 18.767], [5.672, 8.596, 16.777], [8.83, 6.507, 19.092], [6.074, 3.041, 21.292], [7.442, 4.83, 19.441], [1.938, 8.292, 21.575], [0.823, 10.042, 21.286], [0.5, 4.791, 23.102], [5.747, 4.791, 23.105], [2.197, 4.761, 19.428], [3.517, 3.123, 18.997], [9.852, 6.541, 22.679], [8.6, 10.034, 21.099], [4.675, 8.454, 18.74], [7.387, 3.054, 17.584], [4.117, 0.403, 13.597], [8.572, 9.844, 18.934], [3.347, 3.042, 21.095], [9.857, 10.038, 22.678], [8.56, 4.793, 23.053], [8.563, 1.292, 23.054], [0.939, 8.126, 17.896], [3.307, 4.796, 23.048], [2.272, 8.35, 19.438], [4.748, 4.856, 19.106], [7.187, 8.29, 21.582], [3.342, 6.55, 21.093], [0.821, 3.043, 21.287], [3.31, 1.293, 23.048], [4.599, 6.542, 22.678], [5.75, 1.29, 23.105], [3.722, 6.643, 18.95], [7.492, 8.2, 19.473], [8.56, 8.29, 23.055], [6.241, 4.924, 17.685], [4.789, 3.094, 17.31], [9.28, 6.151, 14.96], [7.499, 0.234, 10.83], [10.328, 4.106, 13.592], [3.861, 3.239, 14.766], [0.938, 6.604, 13.531], [1.772, 2.448, 13.589], [8.408, 3.056, 15.073], [7.469, 8.211, 15.454], [8.758, 7.239, 16.242], [0.162, 9.813, 15.826], [3.705, 5.88, 14.798], [10.001, 8.838, 14.086], [8.082, 8.583, 13.839], [1.174, 5.018, 15.606], [4.018, 9.115, 13.594], [0.273, 1.017, 15.65], [2.194, 7.437, 11.013]]}, "run_times": ["melt and quench of 2 cells with the learned potential PET-MAD, 64 runs (162 atoms): 2,515 to 5,271 s each on 4 vCPUs (AMD EPYC, Intel Xeon).", "r²SCAN relaxation, 128 runs (162 atoms): 84 to 915 s each on 16 vCPUs (AMD EPYC, Intel Xeon).", "HSE06 single point, 4 runs (162 atoms): 379 to 1,149 s each on 16 vCPUs (AMD EPYC, Intel Xeon)."]}